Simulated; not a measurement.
{"formula": "Ag2CrF6", "space_group": "P4_2/mnm", "property": "magnetocrystalline anisotropy and orbital moments", "method": {"name": "r²SCAN with spin–orbit coupling, by second variation with a local stand-in for r²SCAN's exchange–correlation kernel in the spins' response", "program": "dft", "known_error": "On 20 ferromagnetic metals in our tests, given their measured structures and orders, it had the measured easy direction for 15 and the anisotropy constant within a factor of two for 10, but another order can reverse its sign."}, "notes": ["The finest k-mesh has 1,152 points, with 143 empty bands and a smearing of 0.1 eV.", "An element's sites are numbered as they come in the structure.", "The remaining notes are on the crystal's structure and ground state.", "r²SCAN+U can choose the wrong magnetic order, or give one to a crystal that really has none."], "caution": "The crystal's structure or ground state is in some doubt; see the notes after the results.", "structure": {"cell": {"a": 4.976, "c": 10.218}, "sites": [["Ag", "4e", 0, 0, 0.3383], ["Cr", "2a", 0, 0, 0], ["F", "4f", 0.2669, 0.2669, 0], ["F", "8j", 0.3185, 0.3185, 0.3612]], "relaxed_in": "r²SCAN+U (U = 1 eV on Cr)", "starting_structure": "a calculated one from the Open Quantum Materials Database"}, "values": {"anisotropy_constant_MJ_per_m3": null}, "ground_state": {"method": "r²SCAN+U", "program": "dft", "energy_above_hull_meV_per_atom": 17, "magnetic_order": "ferrimagnetic"}, "notes_on_the_results": {"notes": ["None of the figures below is given as a value, since it is an oxide or a halide that comes out as a metal, which is often false and then spoils the anisotropy.", "Spin–orbit coupling is added to the collinear state by second variation. In r²SCAN the spin moments within atomic spheres are Ag −0.23, Cr 2.16 μB. This calculation leaves out the U, so its moments and gap differ from the ground state's. The net spin moment gives μ₀M = 0.18 T.", "The spins come out lying in the plane at right angles to c. Along c they cost 0.216 meV per magnetic atom more, so K = −0.274 MJ/m³, to within about 0.034 from the k-points and their smearing.", "Orbital moments within atomic spheres, in second variation, with the spins along c and then along a, and positive where parallel to the atom's spin: Ag 0.091 and 0.061; Cr −0.016 and −0.025; F2 −0.004 and −0.002 μB.", "The remaining notes are on the crystal's structure and ground state.", "The crystal comes out as a metal with its U, which suits insulators: a U favours moments, and an order of charges or orbitals that would open a gap can be missed."]}, "run_times": {"this_property": ["r²SCAN single point with force-theorem magnetic anisotropy, 2 runs (18 atoms, 144 k-points, spin-polarised): 40 s and 5.4 min (1,152-point k-mesh for the non-self-consistent bands) on 16 vCPUs.", "pymatgen, Ewald sums of magnetic dipoles: 1 s on 4 vCPUs (AMD EPYC).", "Together these used 98 vCPU-minutes."]}}